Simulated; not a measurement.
{"formula": "In2(BF4)F", "space_group": "Cm", "property": "orbital make-up of the electronic states", "method": {"name": "r²SCAN+rVV10, with Löwdin's projections of the states", "program": "our DFT code", "known_error": "In our tests on 61 crystals, our DFT code and VASP agreed within 0.05 eV on a centre and 1 point on a share nine times in ten, but another choice of orbitals often changes a share by 10 to 60% of itself, and typically moves a centre by 0.1 eV, or by 0.3 for an early metal's d and 0.7 for a metal's p."}, "notes": ["Our DFT code projects the states on free atoms' orbitals, made orthogonal by Löwdin's method, and our own script averages over energy, so counts and shares are approximate.", "A shell's centre is the mean energy of the middle 80% of its filled states, over all its element's atoms, and its marks are the means around their 10% and 90% points. Its count includes its share of the bonds, so a formally empty shell has one too.", "What a shell has below the lowest energy that is counted, as in the 2s bands of N, O and F, is left out, so its count can be short.", "Energies are from the valence-band top, and states are counted down to −12 eV, or −17 for In 5s. A shell may have gaps between its marks, so its centre is a mean and needn't be a level. Weight in a distant band can pull a mark far out, and the centre too.", "The shares of the highest filled and the lowest empty state are means over any states that are degenerate with them. Those within 0.3 eV can differ, since a flatter band nearby can outweigh that state.", "The rest of the states lies in shells that aren't named, such as most elements' outer s, or in no orbital, as between the atoms.", "These states are calculated without spin–orbit coupling, which would split In 5p.", "The remaining notes are on the crystal's structure and ground state.", "The gap of a halide in r²SCAN+rVV10 is typically 25 to 35% too narrow, by our tests."], "values": {"filled_shells": {"In 5s": {"electrons_per_atom": 1.1, "centre_eV": -4.4, "lower_mark_eV": -7.8, "upper_mark_eV": -1.7}, "In 5p": {"electrons_per_atom": 1.1, "centre_eV": -3.18, "lower_mark_eV": -7.5, "upper_mark_eV": -0.3}, "B 2p": {"electrons_per_atom": 0.8, "centre_eV": -8.84, "lower_mark_eV": -9.2, "upper_mark_eV": -7.6}, "F 2p": {"electrons_per_atom": 5.5, "centre_eV": -6.25, "lower_mark_eV": -9.3, "upper_mark_eV": -4.6}}, "shares_within_0.3_eV_of_the_valence_band_top_percent": {"In 5p": 85, "F 2p": 7, "In 5s": 6, "the rest": 2}, "shares_within_0.3_eV_of_the_conduction_band_bottom_percent": {"In 5s": 79, "In 5p": 13, "F 2p": 4, "B 2p": 1, "the rest": 3}, "shares_of_the_highest_filled_state_percent": {"In 5p": 86, "F 2p": 11, "the rest": 3}, "shares_of_the_lowest_empty_state_percent": {"In 5s": 86, "In 5p": 5, "F 2p": 4, "B 2p": 1, "the rest": 3}}, "structure": {"cell": {"a": 5.496, "b": 8.391, "c": 5.816, "beta": 104.47}, "sites": [["In", "4b", 0, 0.2232, 0], ["B", "2a", 0.3703, 0, 0.4653], ["F", "2a", 0.1222, 0, 0.3071], ["F", "2a", 0.5452, 0, 0.3303], ["F", "2a", 0.9545, 0, 0.8119], ["F", "4b", 0.3922, 0.1382, 0.6023]], "relaxed_in": "r²SCAN+rVV10", "starting_structure": "a calculated one from the Alexandria database"}, "ground_state": {"method": "r²SCAN+rVV10", "program": "our DFT code", "energy_above_hull_meV_per_atom": 38, "magnetic_order": "none"}, "run_times": {"this_property": ["Our DFT code, r²SCAN+rVV10 single point with density of states (8 atoms, 180 k-points, 1,690-point k-mesh for the density of states): 28 s on 16 vCPUs (AMD EPYC)."]}}